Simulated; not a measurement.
{"formula": "Y5Ir2", "space_group": "C2/c", "property": "orbital make-up of the electronic states", "method": {"name": "r²SCAN, with Löwdin's projections of the states", "program": "our DFT code", "known_error": "In our tests on 61 crystals, our DFT code and VASP agreed within 0.05 eV on a centre and 1 point on a share nine times in ten, but another choice of orbitals often changes a share by 10 to 60% of itself, and typically moves a centre by 0.1 eV, or by 0.3 for an early metal's d and 0.7 for a metal's p."}, "notes": ["Our DFT code projects the states on free atoms' orbitals, made orthogonal by Löwdin's method, and our own script averages over energy, so counts and shares are approximate.", "A shell's centre is the mean energy of the middle 80% of its filled states, over all its element's atoms, and its marks are the means around their 10% and 90% points. Its count includes its share of the bonds, so a formally empty shell has one too.", "Energies are from the Fermi level, and states are counted down to −12 eV, or −17 for Y 4d. A shell may have gaps between its marks, so its centre is a mean and needn't be a level. Weight in a distant band can pull a mark far out, and the centre too.", "Densities of states are of both spins, and are converged to about 5%, except beside narrow peaks and in dips. Those at the Fermi level are averaged over about 0.1 eV, so beside a steep edge they take in its tail.", "The rest of the states lies in shells that aren't named, such as most elements' outer s, or in no orbital, as between the atoms. Most metals' empty p shells aren't projected on, so their neighbours' counts and shares take in part of that weight.", "The d shell of Y is wide enough to take in part of the neighbours' states, so its weight in the filled states and at the Fermi level can be too high.", "These states are calculated without spin–orbit coupling, which would split Ir 5d."], "structure": {"cell": {"a": 15.762, "b": 6.543, "c": 7.217, "beta": 96.72}, "sites": [["Y", "4e", 0, 0.0694, 0.25], ["Y", "8f", 0.092, 0.3832, 0.9158], ["Y", "8f", 0.2192, 0.0652, 0.3204], ["Ir", "8f", 0.1094, 0.2179, 0.5738]], "relaxed_in": "r²SCAN", "starting_structure": "a calculated one from the Materials Project"}, "values": {"filled_shells": {"Y 4d": {"electrons_per_atom": 2.0, "centre_eV": -1.94, "lower_mark_eV": -3.6, "upper_mark_eV": -0.2}, "Ir 5d": {"electrons_per_atom": 8.1, "centre_eV": -2.82, "lower_mark_eV": -3.3, "upper_mark_eV": -2.1}}, "states_at_the_fermi_level_per_eV_per_atom": 0.92, "mean_states_per_eV_per_atom_in_ranges_from_the_fermi_level": {"−1.5 to 0 eV": 0.58, "−0.3 to 0 eV": 0.86, "0 to 0.3 eV": 1.02, "0 to 1.5 eV": 1.02}, "shares_at_the_fermi_level_percent": {"Y 4d": 77, "Ir 5d": 6, "the rest": 17}, "states_at_the_fermi_level_per_eV_per_atom_of_its_element": {"Y 4d": 0.99, "Ir 5d": 0.19}}, "ground_state": {"method": "r²SCAN", "program": "our DFT code", "energy_above_hull_meV_per_atom": 0, "magnetic_order": "none"}, "notes_on_the_results": {"notes": ["Within 1.5 eV of the Fermi level the density of states, per eV and atom and averaged over about 0.1 eV, is highest (1.36) at +1.40 eV. Within 1.5 eV of the Fermi level it is lowest (0.38) at −0.90 eV."]}, "run_times": {"this_property": ["Our DFT code, r²SCAN single point with density of states (14 atoms, 180 k-points, 1,089-point k-mesh for the density of states): 93 s on 16 vCPUs (Intel Xeon)."]}}